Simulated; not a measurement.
{"formula": "In6Sn8S19", "space_group": "P1", "property": "band gap under pressure", "method": {"name": "r²SCAN, from cells of slightly less and more volume with the shape and atoms relaxed, at 0 K", "program": "dft", "known_error": "In our tests of r²SCAN on nine mostly stiff crystals without moments, the gap's dE/d ln V was on average 1.0 eV from the measured one and its dE/dP 7 meV per GPa, though a soft crystal's error per GPa can be many times that."}, "notes": ["The slopes leave out spin–orbit coupling, which can change them."], "caution": "Some of these results are doubtful; see the notes after them.", "structure": {"cell": {"a": 3.847, "b": 14.985, "c": 15.052, "alpha": 62.83, "beta": 83.24, "gamma": 82.57}, "sites": [["In", "1a", 0, 0, 0], ["In", "1a", 0.0483, 0.7154, 0.2246], ["In", "1a", 0.2321, 0.2015, 0.3478], ["In", "1a", 0.2779, 0.7511, 0.7063], ["In", "1a", 0.422, 0.9365, 0.2467], ["In", "1a", 0.6258, 0.7792, 0.9765], ["Sn", "1a", 0.3106, 0.2611, 0.0542], ["Sn", "1a", 0.3547, 0.3155, 0.7573], ["Sn", "1a", 0.4743, 0.6398, 0.4863], ["Sn", "1a", 0.5797, 0.0835, 0.7337], ["Sn", "1a", 0.7076, 0.4021, 0.4761], ["Sn", "1a", 0.7084, 0.4535, 0.1864], ["Sn", "1a", 0.7626, 0.9666, 0.5192], ["Sn", "1a", 0.8076, 0.5136, 0.8762], ["S", "1a", 0.0383, 0.2271, 0.6719], ["S", "1a", 0.0982, 0.9101, 0.8869], ["S", "1a", 0.1364, 0.6632, 0.085], ["S", "1a", 0.1677, 0.3868, 0.3275], ["S", "1a", 0.2154, 0.9433, 0.644], ["S", "1a", 0.2672, 0.4613, 0.0087], ["S", "1a", 0.3108, 0.0074, 0.3828], ["S", "1a", 0.3468, 0.5592, 0.7475], ["S", "1a", 0.4812, 0.1183, 0.8974], ["S", "1a", 0.5229, 0.8603, 0.111], ["S", "1a", 0.5657, 0.5991, 0.3274], ["S", "1a", 0.6939, 0.1511, 0.4776], ["S", "1a", 0.7328, 0.7018, 0.8451], ["S", "1a", 0.7786, 0.2632, 0.2089], ["S", "1a", 0.8265, 0.7804, 0.5764], ["S", "1a", 0.8728, 0.3306, 0.9016], ["S", "1a", 0.9109, 0.0547, 0.1401], ["S", "1a", 0.9484, 0.8056, 0.3358], ["S", "1a", 1.0098, 0.4948, 0.5538]], "relaxed_in": "r²SCAN", "starting_structure": "a calculated one from the Materials Project"}, "values": {"gap_slope_with_pressure_meV_per_GPa": null, "gap_slope_with_log_volume_eV": null, "least_direct_gap_slope_with_log_volume_eV": null, "hydrostatic_bulk_modulus_GPa": null}, "ground_state": {"method": "r²SCAN", "program": "dft", "energy_above_hull_meV_per_atom": 22, "band_gap_eV": 0.63, "band_gap_with_spin_orbit_eV": 0.63, "magnetic_order": "none"}, "notes_on_the_results": {"notes": ["Under pressure the cell's shape doesn't follow smoothly, so the numbers that follow may be far off, and don't count as results. With 2% less and more volume (steps of 0.02 in ln V), and the shape and atoms relaxed, the pressure changes by +0.88 and −0.69 GPa, which is a bulk modulus of 39.2 GPa. Each 1% of volume changes a by 0.16%, b by 0.37% and c by 0.48%, and the angles too. The r²SCAN gap changes by +48 meV when squeezed and by −25 meV when stretched. Those make no single slope. The squeezed side alone gives a dE/d ln V of −2.42 eV and the stretched side −1.26, and neither counts as a result. The least direct gap changes by +40 meV when squeezed and by −14 meV when stretched. Those make no single slope. The squeezed side alone gives a dE/d ln V of −2.01 eV and the stretched side −0.68, and neither counts as a result.", "Its elastic constants didn't settle whether the structure is mechanically stable, and these results are for it with its symmetry kept.", "The remaining notes are on the crystal's structure and ground state.", "At its size, the gap in r²SCAN is typically 20 to 40% too narrow, by our tests, and can be under half the real one."]}, "run_times": {"this_property": ["r²SCAN relaxation in a fixed cell, 11 runs (33 atoms, 60 k-points): from 2.0 min (4 steps) to 10 min (10 steps) on 16 vCPUs, summing to 53 min.", "r²SCAN single point with band energies, 3 runs (33 atoms, bands at 31 k-points): from 41 s (28 k-points) to 51 s (32 k-points) on 16 vCPUs (Intel Xeon), summing to 2.2 min.", "Together these used 15 vCPU-hours."]}}